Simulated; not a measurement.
{"property": "formation energy and charge levels of a defect in a 2D semiconductor or insulator", "host": "monolayer phosphorene (black phosphorus)", "formula": "P", "defect": "B on a site of P", "symbol": "B_P", "series": ["Atoms on a site of P, in monolayer phosphorene, with what is put in changing", "Monolayers with B on the site of an atom, with the host changing"], "method": "Plane-wave PAW DFT in our DFT code, on a free-standing monolayer that repeats only in its plane, with no symmetry and no vibrations. r²SCAN+rVV10 made 74 rough relaxations in a cell of 48 sites at one k-point, from different sites, remade bonds, random moves and net spins, and from the lowest neutral shapes among 120 relaxations in the learned potential PET-MAD and in another. r²SCAN+rVV10 relaxed the lowest few at each charge in the main cell of 144 sites at Γ, and HSE06, which has no dispersion here, relaxed the lowest few of those, and each charge's shape at the next. r²SCAN+rVV10 also tried HSE06's lowest. rev-vdW-DF2 relaxed only r²SCAN+rVV10's lowest, or failing that HSE06's. Each of these three functionals has its own lattice, which is held. Forces were brought under 0.025 eV/Å. The charges from −2 to +2 were tried. The screened hybrid is a single point on HSE06's structure. It is r²SCAN with a share of exact exchange that follows the sheet's calculated screening, from 7% at short range to 100% at long range. Spin–orbit coupling is only in the values that name it, which are single points with any moment along the normal. Each listed charge's lowest state in the main cell was tested by our DFT code's search for lower electronic states. A charged cell is corrected to a lone defect by our own form of the dielectric-slab correction (after Komsa and others, Phys. Rev. X 4, 031044), with r²SCAN+rVV10's static polarisabilities and the far atoms' potentials.", "lab_check_and_known_error": "This kind missed its lab check for levels, sites and ionisation energies, and passed it for the type of doping. The levels were measured by tunnelling in Mo and W dichalcogenides on substrates, while these sheets are free, and are themselves uncertain by 0.1 to 0.35 eV. With spin–orbit shifts added, HSE06's one-electron levels missed 21 measured depths by 0.30 eV on average (14% of the gap, against a mark of 10%), mostly by being shallower, and ordered 87% of clearly different pairs rightly. Its charge transition levels missed 12 by 0.29 eV (15%), the screened hybrid's by 0.27 (14%), and both ordered only 55% rightly. HSE06 had the measured type of doping in 24 of 26 cases, and the site, shape or spin in 10 of 14, some of them measured on thicker crystals, and two hosts' ionisation energies missed by 3% on average. Before doubtful measurements were set aside those were 25 of 29, 10 of 15 and, for three hosts, 6%. No formation energy was checked against a measurement. In r²SCAN+rVV10, and mostly in Mo and W dichalcogenides, a cell about twice as large moved formation energies and levels by 0.02 eV on average (under 1% of the mean energy or gap), though a shallow carrier's can move by 0.2. In that functional VASP repeated 49 formation energies to 0.02 eV on average (0.7% of their mean size), and 99 levels to under 0.01 eV (0.3% of the gap). In 59 cases from across this kind, a search with three times the starts found an HSE06 state that was over 0.1 eV lower (4% of a typical gap) at 10 of 195 charges, by up to 0.85 eV, though at none in a Mo or W dichalcogenide.", "definitions": "A defect counts as named while its guests stay near their sites and no other atom leaves its own by most of a bond. Other defects of the same atoms, such as swaps, weren't searched in full. Charge transition levels are thermodynamic, between the lowest shapes and spins found at each charge, and include the weakly screened energy of charging a sheet in vacuum. Of the band gaps, only the screened hybrid's and G₀W₀'s have that energy too, so a level just beyond another method's edge (a negative depth) can be inside a free sheet's gap. The screened hybrid's depths can be a few tenths of an eV too large, as its gap is mostly wider than G₀W₀'s and lacks spin–orbit coupling. A substrate or a dielectric would narrow the gap, and make donors and acceptors shallower. A carrier spreads over the cell if its mean weight on the outer half of the atoms is over 60% of that on all. A charge that is only such a carrier isn't counted, and a method that doesn't hold a charge has no value for its levels. A defect that is positive at mid-gap acts as a donor, and one that is negative as an acceptor, while a neutral one may still be a deep trap. There two charges are given where a level lies within 0.1 eV, and a neutral defect's spread carrier counts as given up. The screening length is 2π times the in-plane polarisability. One-electron levels are Kohn–Sham eigenvalues above that method's valence band, aligned by the far atoms with no charge correction. They're among the ten bands on either side of the last filled one, less those that spread over the cell. Without spin or spin–orbit coupling each holds two electrons. HSE06's solid reservoirs have r²SCAN+rVV10's cells, which are scaled to its own minimum unless they hold layers, chains or molecules. In a limit that is rich in one of the host's elements, the monolayer sets the other's, and no further compound is considered. A method in which the monolayer is unstable against its elements has no such limits. Heights count from the bent sheet, and nearest atoms are in Å from the defect's middle, with z along the normal. Moments are Hirshfeld's. A small v is a vacancy.", "notes": ["At the charge +2, r²SCAN+rVV10 didn't hold a further hole at the defect.", "At the charge +1, r²SCAN+rVV10 didn't hold a further hole at the defect.", "At the charge -2, HSE06 didn't hold a further electron at the defect.", "In HSE06 the charge -1 is stable over less than 0.15 eV, which is within the method's error."], "host_values": {"lattice_constants_Å": {"HSE06": [3.284, 4.583], "r²SCAN+rVV10": [3.288, 4.587], "rev-vdW-DF2": [3.309, 4.541]}, "bonds_in_HSE06_Å": {"P–P": [2.2, 2.23]}, "band_gap_eV": {"HSE06": 1.6, "screened hybrid": 2.15, "r²SCAN+rVV10": 1.03, "rev-vdW-DF2": 0.78, "r²SCAN+rVV10 with spin–orbit coupling": 1.03, "G₀W₀ from r²SCAN, on HSE06's structure": 2.18}, "valence_band_from_the_vacuum_eV": {"HSE06": -5.46, "screened hybrid": -5.76, "r²SCAN+rVV10": -5.2, "rev-vdW-DF2": -5.16, "r²SCAN+rVV10 with spin–orbit coupling": -5.2}, "static_screening_length_in_r²SCAN+rVV10_Å": 32.4}, "formation_energy_when_neutral_eV": {"from α-B and black P": {"HSE06": 0.77, "r²SCAN+rVV10": 0.7, "rev-vdW-DF2": 0.7}, "with P from the monolayer itself": {"HSE06": 0.78, "r²SCAN+rVV10": 0.79, "rev-vdW-DF2": 0.8}}, "charge_with_the_Fermi_level_at_mid_gap": {"HSE06": "0", "screened hybrid": "0", "r²SCAN+rVV10": "0", "rev-vdW-DF2": "0"}, "charges_stable_within_the_gap": {"HSE06": [0, -1], "screened hybrid": [0, -1]}, "charge_transition_levels": [{"transition": "(0/-1)", "from_the_vacuum_eV": {"HSE06": -3.94, "screened hybrid": -4.03, "r²SCAN+rVV10": -4.04, "rev-vdW-DF2": -4.05, "r²SCAN+rVV10 with spin–orbit coupling": -4.04}, "above_the_valence_band_eV": {"HSE06": 1.52, "screened hybrid": 1.73, "r²SCAN+rVV10": 1.16, "rev-vdW-DF2": 1.11, "r²SCAN+rVV10 with spin–orbit coupling": 1.16}, "below_the_conduction_band_eV": {"HSE06": 0.07, "screened hybrid": 0.42, "r²SCAN+rVV10": -0.13, "rev-vdW-DF2": -0.33, "r²SCAN+rVV10 with spin–orbit coupling": -0.12}}], "agreement_of_the_methods": "HSE06, r²SCAN+rVV10 and rev-vdW-DF2 agree on the sign of the formation energy from the elements, and span 0.07 eV, or 9% of the largest. HSE06, screened hybrid, r²SCAN+rVV10 and rev-vdW-DF2 agree on its charge at mid-gap. From the vacuum, the 4 functionals' (0/-1) levels span 0.11 eV, or 7% of HSE06's gap.", "states": [{"charge": 0, "method": "HSE06", "net_spin_μB": 0, "structure": "One B lies 0.58 Å inwards and 0.39 Å sideways from a site of P, with 3 P at 1.84 and 1.93 (×2) Å. The sheet bends by 0.2 Å across the cell.", "Bader_charges_e": ["B +0.57"], "one_electron_levels_in_the_gap_eV": {"HSE06": ["1.35: empty, 75% on P, 25% on B"], "r²SCAN+rVV10 with spin–orbit coupling": ["0.88 (×2): empty"]}, "nearest_atoms": ["B 0.00 0.00 0.27", "P 0.00 -1.35 -0.99", "P 1.57 1.01 0.75", "P -1.57 1.01 0.75", "P 1.65 1.98 -1.28", "P -1.65 1.98 -1.28", "P 3.25 -0.42 0.75", "P -3.25 -0.42 0.75"]}, {"charge": -1, "method": "HSE06", "net_spin_μB": 1, "structure": "One B lies 0.56 Å inwards and 0.31 Å sideways from a site of P, with 3 P at 1.91 Å. The sheet bends by 0.2 Å across the cell.", "largest_moments_μB": ["B 0.34", "P 0.08", "P 0.06", "P 0.06", "P 0.06", "P 0.06"], "Bader_charges_e": ["B +0.57"], "one_electron_levels_in_the_gap_eV": {"HSE06": ["1.00: up, filled, 70% on P, 30% on B"], "r²SCAN+rVV10 with spin–orbit coupling": ["0.79: filled"]}, "charge_correction_eV": 0.61, "nearest_atoms": ["B 0.00 0.00 0.30", "P 0.00 -1.17 -1.20", "P 1.53 1.03 0.80", "P -1.53 1.03 0.80", "P 1.66 2.02 -1.21", "P -1.66 2.02 -1.21", "P -3.25 -0.35 0.79", "P 3.25 -0.35 0.79"]}], "lowest_neutral_shapes_of_the_search": [{"method": "r²SCAN+rVV10, roughly, in the small cell", "above_the_lowest_eV": 0.0, "net_spin_μB": 0, "structure": "One B lies 0.54 Å inwards and 0.43 Å sideways from a site of P, with 3 P at 1.85 and 1.93 (×2) Å."}, {"method": "r²SCAN+rVV10, roughly, in the small cell", "above_the_lowest_eV": 0.79, "net_spin_μB": 0, "structure": "One P lies 0.31 Å inwards and 0.92 Å sideways from a site of P, with 1 B at 1.82 Å and 2 P at 2.17 and 2.20 Å. From it, that site's other neighbours are 1 P at 3.06 Å. One B lies 1.02 Å inwards and 0.96 Å sideways from a site of P, with 3 P at 1.82 and 1.92 (×2) Å. A site of P is empty, and around it P–P is 3.30 Å, against 3.29 Å in the perfect sheet. Those two sites are 2.25 Å apart. The sheet bends by 0.3 Å across the cell."}, {"method": "r²SCAN+rVV10, roughly, in the small cell", "above_the_lowest_eV": 1.06, "net_spin_μB": 0, "structure": "One P lies 0.42 Å outwards and 1.12 Å sideways from a site of P, with 1 B at 1.95 Å and 2 P at 2.27 and 2.31 Å. From it, that site's other neighbours are 1 P at 3.24 Å. One B lies 0.92 Å inwards and 1.22 Å sideways from a site of P, with 4 P at 1.95, 1.98 (×2) and 2.02 Å. A site of P is empty, and around it P–P is 4.18 Å, against 3.51 Å in the perfect sheet. Those two sites are 2.20 Å apart, in one plane of atoms. The sheet bends by 0.3 Å across the cell."}], "run_times": ["r²SCAN+rVV10 single point in our DFT code (48 atoms): 12 s on 4 vCPUs (AMD EPYC).", "r²SCAN+rVV10 rough relaxations of the search, up to eight in turn, in our DFT code, 14 runs (48 atoms): 49 to 996 s each on 4 vCPUs (AMD EPYC, Intel Xeon).", "relaxations with a learned potential, and not DFT (48 atoms): 5 s on one shared H100.", "relaxations with the learned potential PET-MAD, and not DFT (48 atoms): 116 s on 16 vCPUs (AMD EPYC).", "r²SCAN+rVV10 single point in our DFT code, 4 runs (144 atoms): 32 to 75 s each on 16 vCPUs (AMD EPYC).", "r²SCAN+rVV10 relaxation in our DFT code, 10 runs (144 atoms): 68 to 310 s each on 16 vCPUs (AMD EPYC, Intel Xeon).", "HSE06 single point in our DFT code (144 atoms): 13 s on one H200.", "HSE06 relaxation in our DFT code, 2 runs (144 atoms): 11 to 27 s each on one H200.", "HSE06 relaxation in our DFT code (144 atoms): 960 s on 16 vCPUs (Intel Xeon).", "HSE06 search for a lower electronic state in our DFT code, 2 runs (144 atoms): 27 to 30 s each on one H200.", "r²SCAN+rVV10 search for a lower electronic state in our DFT code, 3 runs (144 atoms): 118 to 260 s each on 16 vCPUs (AMD EPYC, Intel Xeon).", "screened hybrid single point in our DFT code (144 atoms): 35 s on one H200.", "screened hybrid single point with a search for a lower electronic state in our DFT code, 2 runs (144 atoms): 35 to 83 s each on one H200.", "rev-vdW-DF2 single point in our DFT code (144 atoms): 20 s on 16 vCPUs (AMD EPYC).", "rev-vdW-DF2 relaxation with a search for a lower electronic state in our DFT code, 2 runs (144 atoms): 89 to 246 s each on 16 vCPUs (AMD EPYC, Intel Xeon).", "r²SCAN+rVV10 spin–orbit single point in our DFT code (144 atoms): 10 s on one H100.", "r²SCAN+rVV10 spin–orbit single point with a search for a lower electronic state in our DFT code, 2 runs (144 atoms): 10 to 22 s each on one H200.", "HSE06 search for a lower electronic state in our DFT code (144 atoms): 1,705 s on 32 vCPUs (AMD EPYC)."]}